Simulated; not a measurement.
{"formula": "TlCoS4", "space_group": "P-1", "property": "relaxed structure and formation energy", "method": {"name": "r²SCAN+rVV10", "program": "our DFT code"}, "notes": ["A learned potential took the relaxation's first steps, and DFT finished it. No distortion of lower symmetry was looked for, except any that an order of spins or orbitals brings, so the crystal may be unstable against one.", "The values with spin–orbit coupling rest on a further run, with no atom moved. All the others leave it out. In our tests on six compounds, our DFT code and VASP differed by 0.01 eV per atom on average in the coupling's effect on the formation energy.", "The hull is built from a list of measured and predicted phases of these elements, in the same method. Most of those were relaxed by a learned potential and then loosely by DFT, which in a few left the potential's cell as it was.", "In our tests the cohesive energies of 22 transition metals missed by 0.4 eV per atom on average, and a compound carries its elements' errors in proportion.", "Without spin–orbit coupling, which lowers free atoms of Tl, Pb, Bi and Po, the cohesive energy is too high.", "A label such as S1 counts that element's sites, in the structure's order.", "Our list of phases has no other structure of this formula, so none was compared.", "Without spin–orbit coupling, a narrow gap in r²SCAN+rVV10 of a compound of Sb, Te, Hg or Tl can be too wide as well as too narrow."], "caution": "Some of these results are doubtful; see the notes after them.", "values": {"formation_energy_eV_per_atom": -0.272, "energy_above_hull_meV_per_atom": 95, "cohesive_energy_eV_per_atom": 3.55, "band_gap_eV": 0.79, "gap_is_direct": false, "least_direct_gap_eV": 0.99, "density_g_per_cm3": 4.82, "volume_Å3_per_atom": 22.49, "magnetic_order": "none", "formation_energy_with_spin_orbit_eV_per_atom": -0.25, "band_gap_with_spin_orbit_eV": 0.77, "least_direct_gap_with_spin_orbit_eV": 0.97, "dimensions_of_bonding": 3, "is_polar": false, "nearest_neighbours_Å": {"S–S": 2.05, "Co–S": 2.21, "Tl–S": 3.01}, "neighbours": {"Tl": "7 S at 3.01 to 3.51 Å and 1 Tl at 3.37 Å", "Co": "6 S at 2.21 to 2.33 Å", "S1": "1 S at 2.06 Å, 1 Co at 2.22 Å (S–S–Co 64°) and 2 Tl at 3.01 and 3.21 Å", "S2": "1 S at 2.06 Å, 2 Co at 2.21 and 2.27 Å and 1 Tl at 3.47 Å", "S3": "1 S at 2.05 Å, 2 Co at 2.21 and 2.33 Å and 2 Tl at 3.26 and 3.51 Å", "S4": "1 S at 2.05 Å, 1 Co at 2.21 Å (S–S–Co 66°) and 2 Tl at 3.03 and 3.14 Å"}, "shortest_distances_of_other_pairs_Å": {"Co–Co": 3.34, "Tl–Co": 3.97}, "lowest_mixture_of_other_formulas": [{"formula": "CoS2", "space_group": "Pa-3", "share_of_atoms": 0.5, "formation_energy_eV_per_atom": -0.504, "structure_is_from": "the Materials Project"}, {"formula": "Tl2S5", "space_group": "P2_12_12_1", "share_of_atoms": 0.389, "formation_energy_eV_per_atom": -0.2, "structure_is_from": "the Materials Project"}, {"formula": "TlS", "space_group": "I4/mcm", "share_of_atoms": 0.111, "formation_energy_eV_per_atom": -0.329, "structure_is_from": "the Materials Project"}], "energy_above_that_mixture_meV_per_atom": 95}, "structure": {"cell": {"a": 6.764, "b": 6.273, "c": 7.622, "alpha": 69.56, "beta": 65.17, "gamma": 71.92}, "sites": [["Tl", "2i", 0.2264, 0.3324, 0.3738], ["Co", "2i", 0.2433, 0.0077, 1.0028], ["S", "2i", -0.0238, 0.0915, 0.2776], ["S", "2i", 0.0916, 0.7562, -0.0173], ["S", "2i", 0.5033, 0.7511, 0.1105], ["S", "2i", 0.4624, 0.1222, 0.6913]], "relaxed_in": "r²SCAN+rVV10", "before_relaxation": {"source": "a calculated one from the Alexandria database", "space_group": "P-1", "cell": {"a": 6.807, "b": 7.246, "c": 7.851, "alpha": 63.13, "beta": 64.67, "gamma": 75.94}, "sites": [["Tl", "2i", 0.2067, 0.2967, 0.4185], ["Co", "2i", 0.2508, 0.0079, 0.9955], ["S", "2i", 0.0023, 0.1187, 0.2299], ["S", "2i", 0.0599, 0.7763, 0.0336], ["S", "2i", 0.4583, 0.7849, 0.1606], ["S", "2i", 0.4959, 0.08, 0.6788]]}}, "notes_on_the_results": {"notes": ["The crystal's relaxation moved far from the starting structure.", "Through its 7 S, Tl shares edges with 3 Tl and 3 Co, and corners with 4 Co. Through its 6 S, Co shares edges with 3 Tl and 2 Co, and corners with 4 Tl.", "The crystal's strongest bonds, judged by their lengths, formed layers before its relaxation, and now form a three-dimensional network. A bond that joins them, Tl–S, has shortened from 3.61 to 3.26 Å.", "The formation energy is relative to hcp Tl, ferromagnetic fcc Co (lower in r²SCAN+rVV10 than its usual form) and orthorhombic S₈.", "No lower state came from starting with parallel or opposed spins.", "The band gap is indirect, from a point near k = (0.43, 0.41, 0.6) to a point near k = (0.06, 0.13, −0.18). The least direct gap lies at a point near k = (−0.08, 0.01, 0.23). Here k is in the reciprocal axes of the conventional cell."], "on_the_method": {"known_error": "On compounds with a large volume per atom in our tests, it missed measured formation enthalpies by 0.06 eV per atom and volumes by 1.7% on average. Its competing phases and elements may have used any of our builds. Put on one zero, their energies agreed within 0.13 meV per atom in nine of ten, but about one magnetic run in fifty ended in another state."}}, "run_times": {"relaxation_and_ground_state": ["The learned potential PET-OMat, first guess at the structure, which DFT may not use (12 atoms): 12 s on 4 vCPUs (AMD EPYC).", "Our DFT code, r²SCAN+rVV10 single point, 10 runs: from 7 s (12 atoms, 48 k-points, spin-polarised, light settings) to 24 s (24 atoms, 60 k-points, spin-polarised, light settings) on 16 vCPUs, summing to 2.5 min.", "Our DFT code, r²SCAN+rVV10 single point, 2 runs (12 atoms, 48 k-points): 5 s (light settings) and 6 s on 4 vCPUs (AMD EPYC).", "Our DFT code, r²SCAN+rVV10 relaxation, 3 runs (12 atoms): from 12 s (80 k-points, 5 steps) to 17 s (150 k-points, 2 steps) on 16 vCPUs (Intel Xeon), summing to 46 s.", "Our DFT code, r²SCAN+rVV10 single point with band energies, 3 runs (12 atoms, 96 k-points): from 10 s (bands at 279 k-points) to 13 s (bands at 45 k-points) on 16 vCPUs, summing to 34 s.", "Our DFT code, r²SCAN+rVV10+SOC single point with band energies (12 atoms, 48 k-points, bands at 16 k-points): 8 s on 16 vCPUs (AMD EPYC).", "Together these used 64 vCPU-minutes."]}}